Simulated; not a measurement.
{"formula": "CuMn(SeO4)2", "space_group": "C2/m", "property": "magnetic ordering temperature, exchange couplings and magnons", "method": {"name": "r²SCAN+U (U = 3 eV on Cu and 1.7 eV on Mn) fit to collinear orders' energies, with a classical Monte Carlo", "program": "The DFT code and UppASD 6.0.2", "known_error": "On oxides and fluorides with a U it was mostly too low, and came within a quarter of the measured ordering temperature for 7 of 9 in our first test but only 1 of 11 in a second, where it gave 0.1 to 2 times the measured one, and it was far too high for a ferromagnetic iodide."}, "notes": ["These values belong to the calculated collinear order, which may well not be the real one, and another order would have others.", "The couplings are from the energies of collinear orders, with the relaxed crystal held. 25 runs were made, in cells of up to 48 atoms. The k-meshes have 16 to 40 points.", "Without a U, this fit gave KCuF₃ five times its measured temperature, so with spins on Cu its temperatures may be far too high.", "The model leaves out anisotropy, which can hold a collinear order against a small gain.", "The Curie–Weiss temperature is much rougher than an ordering temperature, and can have the wrong sign where couplings compete.", "A coupling's neighbours are the number of such pairs that an atom of its first site has, on average.", "With a U the couplings and magnons may still be too strong. Classical spins order too low, which can hide that in the temperature.", "The remaining notes are on the crystal's structure and ground state.", "In our tests on ten oxides and oxychlorides of divalent Cu, the gap in r²SCAN with a U missed measured ones by 0.4 eV on average, and was from 1.0 too narrow to 0.4 too wide.", "r²SCAN+U can choose the wrong magnetic order, or give one to a crystal that really has none.", "Where Cu is beyond divalent, the gap and the moments can be false: r²SCAN with a U gave both to LaCuO₃, whose films are paramagnetic metals (Wang et al., arXiv:2504.07369, 2025).", "With a U, an order of the d orbitals can distort a crystal far more than it really does."], "caution": "Some of these results are doubtful; see the notes after them.", "structure": {"cell": {"a": 10.128, "b": 5.434, "c": 6.757, "beta": 127.21}, "sites": [["Cu", "2a", 0, 0, 0], ["Mn", "2c", 0, 0, 0.5], ["Se", "4i", 0.3936, 0, 0.6654], ["O", "4i", 0.2619, 0, 0.7286], ["O", "4i", 0.3145, 0, 0.3743], ["O", "8j", 0.01, 0.242, 0.7887]], "relaxed_in": "r²SCAN+U (U = 3 eV on Cu and 1.7 eV on Mn)", "starting_structure": "a calculated one from the Alexandria database"}, "values": {"neel_temperature_K": null, "mean_field_temperature_K": null, "curie_weiss_temperature_K": -53, "model_keeps_the_order": false, "magnon_bandwidth_meV": null, "mean_spins_with_what_they_induce_μB": {"Cu": 1.0, "Mn": 5.0}, "chief_couplings": [{"pair": "Cu–Mn", "distance_Å": 3.38, "neighbours": 2, "spins": "opposed", "J_meV": -5.76}, {"pair": "Cu–Mn", "distance_Å": 4.87, "neighbours": 4, "spins": "half opposed", "J_meV": 0.22}, {"pair": "Cu–Mn", "distance_Å": 6.4, "neighbours": 2, "spins": "parallel", "J_meV": -0.18}, {"pair": "Cu–Mn", "distance_Å": 6.4, "neighbours": 2, "spins": "parallel", "J_meV": -0.15}, {"pair": "Cu–Cu", "distance_Å": 5.43, "neighbours": 2, "spins": "opposed", "J_meV": -2.6}, {"pair": "Cu–Cu", "distance_Å": 6.11, "neighbours": 2, "spins": "parallel", "J_meV": 0.25}, {"pair": "Cu–Cu", "distance_Å": 6.11, "neighbours": 2, "spins": "opposed", "J_meV": 0.23}, {"pair": "Mn–Mn", "distance_Å": 5.43, "neighbours": 2, "spins": "opposed", "J_meV": -0.81}, {"pair": "Mn–Mn", "distance_Å": 5.75, "neighbours": 2, "spins": "parallel", "J_meV": -1.96}, {"pair": "Mn–Mn", "distance_Å": 5.75, "neighbours": 2, "spins": "opposed", "J_meV": -1.91}, {"pair": "Mn–Mn", "distance_Å": 6.11, "neighbours": 2, "spins": "opposed", "J_meV": -0.1}]}, "ground_state": {"method": "r²SCAN+U", "program": "dft", "energy_above_hull_meV_per_atom": 102, "magnetic_order": "antiferromagnetic"}, "notes_on_the_results": {"notes": ["They are fitted to E = −Σ J e·e over pairs of unit vectors, so a positive J favours parallel spins. There are 16 couplings, out to 6.8 Å, which take in those of longer bonds. Of the couplings, 4 are too small to tell from none, and taken as none. The fit has no separate term for one bond within that reach, at 6.76 Å, so its coupling is either missing or taken in by others. The fit misses the energies by 0.07 meV per spin, where those energies span 16 meV per spin.", "All of one atom's couplings add up to: Cu +16.1, Mn +12.6 meV. In such a sum each counts as positive where it favours this order. In the model, parallel spins lie 16 meV per spin above this order, with the structure held.", "Cooled in UppASD, the model ends in a spiral or canted state, 0.37 meV per spin below this order. That gain is 4.9% of the cooled state's energy. In that state the Cu–Cu pairs at 5.43 Å that are opposed in this order have a mean cosine of −0.50, and the Mn–Mn pairs at 5.75 Å that are parallel in this order have a mean cosine of −0.50.", "In a classical Monte Carlo (UppASD) the cooled state orders at 25 K, against 59 K in mean field. Since that state isn't the collinear order that was calculated, neither of its temperatures is given as a value.", "With the same couplings, quantum spins that all had one S would have mean-field and Curie–Weiss temperatures (S + 1)/S times as large as these classical ones. But the model's moments differ in size, and if the real spins do too, no such factor holds.", "The remaining notes are on the crystal's structure and ground state.", "The crystal's relaxation began in space group P-3m1 with 12 atoms in the primitive cell, and didn't keep that symmetry."]}, "run_times": {"this_property": ["r²SCAN+U single point, 25 runs (spin-polarised): from 13 s (24 atoms, 40 k-points) to 38 s (48 atoms, 24 k-points) on 16 vCPUs (AMD EPYC), summing to 10 min.", "UppASD, classical Heisenberg Monte Carlo temperature scan with the model's ground state (4 spins and 34 couplings per cell, supercells of some thousands of spins): 2.1 min on 16 vCPUs (AMD EPYC).", "Together these used 3.3 vCPU-hours."]}}